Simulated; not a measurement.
{"formula": "MnZrI6", "space_group": "P-31c", "property": "altermagnetism and spin splitting", "method": {"name": "r²SCAN+U+rVV10 (U = 1.7 eV on Mn)", "program": "dft", "known_error": "Its classing of a given order agreed with a second analysis for all 137 antiferromagnets in our tests, so it is as sure as the calculated order and structure."}, "notes": ["These values belong to the calculated collinear order, which may well not be the real one, and another order would have others.", "In the calculated order, spins are opposed in all of the Mn–Mn pairs at 6.77 Å and in none at 7.18 Å. The real crystal's pattern can be another.", "The values leave out spin–orbit coupling.", "The remaining notes are on the crystal's structure and ground state.", "In our tests on five chlorides and bromides, the gap in r²SCAN with a U was up to 1.5 eV too narrow.", "With spin–orbit coupling a gap in r²SCAN+U+rVV10 is usually too narrow, so it needn't be nearer the real one than the gap without.", "r²SCAN+U+rVV10 can choose the wrong magnetic order, or give one to a crystal that really has none."], "values": {"is_altermagnet": false, "largest_spin_moment_within_a_sphere_μB": 4.61}, "structure": {"cell": {"a": 7.177, "c": 13.531}, "sites": [["Mn", "2a", 0, 0, 0.25], ["Zr", "2c", "1/3", "2/3", 0.25], ["I", "12i", 0.0131, 0.3375, 0.1266]], "relaxed_in": "r²SCAN+U+rVV10 (U = 1.7 eV on Mn)", "starting_structure": "a calculated one, made by putting other elements into a structure from the Materials Project or the Crystallography Open Database and relaxing it with the learned potential PET-OMat"}, "ground_state": {"method": "r²SCAN+U+rVV10", "program": "dft", "energy_above_hull_meV_per_atom": 0, "magnetic_order": "antiferromagnetic"}, "notes_on_the_results": {"notes": ["It isn't an altermagnet, since an inversion takes one spin's atoms to the other's, which makes the two spins' bands the same at every k-point. None of the orders that were searched is one."]}}